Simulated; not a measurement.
{"formula": "Y2Mo4O15", "space_group": "P2_1/c", "property": "point defect", "of": {"defect": "Nb on Mo's site", "site": ["Mo", "4e", 0.1196, 0.0962, 0.1551]}, "method": {"name": "DD-RSH-CAM supercell at one k-point, with the atoms held where r²SCAN left them after a search in PBEsol, and corrected for its size", "program": "VASP 6.6.1, with our DFT code for the band gap and the permittivities, and pydefect 0.10.1 for the correction", "known_error": "Four deep acceptors' levels were 0.4 to 1.2 eV deeper than measured."}, "notes": ["VASP then ran DD-RSH-CAM on five of the defect's structures and on the perfect cell, with the atoms held. Those are the states that were stable in r²SCAN or might become so, with any other spin that lay lowest in PBEsol but that neither of the two could hold, and the hybrid hasn't tested any other charge. The valence-band top is the perfect cell's highest level, moved by r²SCAN's step from its k-point to the true top, and the gap of 6.6 eV is DD-RSH-CAM's by our DFT code. DD-RSH-CAM's share of exact exchange falls from 100% at short range to 29% at long range, which is the inverse of the crystal's electronic permittivity, and is half way between at 0.4 Å. Where a band edge is made of d levels whose shell isn't full, DD-RSH-CAM's gap can be far too wide: by 1 to 3 eV in the monoxides from MnO to NiO (Liu et al., 2020, J. Phys.: Condens. Matter 32, 015502). In our tests it is 0.7 eV too wide in TiO₂, whose shell is empty, and in LiCoO₂, whose cobalt has no moment, it is 6.5 eV where HSE06 gives 4.2.", "This Nb has no valence electron left to give once the defect's charge is −1, so at +1 the further holes are on the host's atoms. Only the nearest neighbours are listed, so longer bonds may be left out.", "The remaining notes are on the crystal's structure and ground state.", "In a wide-gap oxide of Ti, V, Nb, Ta, Mo or W, the gap in r²SCAN is typically 0 to 15% below the measured edge of absorption, by our tests."], "caution": "Some of these results are doubtful; see the notes after them.", "structure": {"cell": {"a": 6.818, "b": 9.605, "c": 10.587, "beta": 105.27}, "sites": [["Y", "4e", 0.2892, 0.0231, 0.7246], ["Mo", "4e", 0.1196, 0.0962, 0.1551], ["Mo", "4e", 0.4195, 0.7435, 0.9893], ["O", "2a", 0, 0, 0], ["O", "4e", 0.0523, 0.0292, 0.2914], ["O", "4e", 0.1108, 0.2227, 0.6461], ["O", "4e", 0.2557, 0.6352, 0.3843], ["O", "4e", 0.2814, 0.6529, 0.0821], ["O", "4e", 0.3767, 0.0567, 0.1812], ["O", "4e", 0.3802, 0.168, 0.9006], ["O", "4e", 0.4791, 0.1266, 0.6039]], "relaxed_in": "r²SCAN", "starting_structure": "a measured one from the Crystallography Open Database"}, "values": {"host_band_gap_eV": 6.62, "stable_charges": [2, 1, 0, -1], "transition_levels": [{"charges": "+2/+1", "above_valence_band_eV": 1.94, "below_conduction_band_eV": 4.68}, {"charges": "+1/0", "above_valence_band_eV": 2.64, "below_conduction_band_eV": 3.98}, {"charges": "0/-1", "above_valence_band_eV": 3.17, "below_conduction_band_eV": 3.46}]}, "ground_state": {"method": "r²SCAN", "program": "our DFT code", "energy_above_hull_meV_per_atom": 0, "magnetic_order": "none"}, "notes_on_the_results": {"notes": ["Charges from +3 to −1 were calculated, in a supercell of 84 atoms whose images lie 11.0 Å apart. There, at one mean-value k-point, away from Γ, VASP relaxed 19 defect structures with PBEsol, and then, with r²SCAN, the best at each charge that the defect held. A relaxation stops, often at its first step in the second functional, once it is predicted to gain under 4 meV more in the first or 8 meV in the second, and that gain is counted. One that runs out of steps may have up to 50 meV left. The size correction (after Kumagai and Oba) uses a static permittivity of 8.0 to 9.1 by axis. Of two sites it is on the one that is lowest at a charge of −1, by 0.32 eV in PBEsol. Its other charges were started only there, and on another site its levels may differ.", "As the Fermi level rises through the gap, the defect's charge goes from +2 to +1, then 0, then −1. (+2/+1) lies 1.94 eV above the valence-band top and 4.68 eV below the conduction-band bottom. (+1/0) lies 2.64 eV above the valence-band top and 3.98 eV below the conduction-band bottom. (0/−1) lies 3.17 eV above the valence-band top and 3.46 eV below the conduction-band bottom.", "Counting from the valence-band top, the study from r²SCAN's energies, in HSE06's gap of 4.8 eV, has (+2/+1) at 0.75 eV; (+1/0) at 1.45 eV; (0/−1) at 1.56 eV. That puts (+2/+1) 4.05 eV, (+1/0) 3.35 eV and (0/−1) 3.24 eV below HSE06's conduction-band bottom.", "At a charge of −1, it has 4 O at 1.83 to 1.99 Å, where Mo had 4 O at 1.74 to 1.87 Å. At a charge of 0, with one unpaired electron and 73% of the atoms' spin on one O, it has 4 O at 1.81 to 1.98 Å, where Mo had 4 O at 1.74 to 1.87 Å. At a charge of +1, it has 5 O at 1.78 to 2.01 Å, where Mo had 4 O at 1.74 to 1.87 Å, and lies 0.5 Å off the site, and one O atom has moved 1.1 Å off its site, and two O have formed a bond of 1.52 Å. At a charge of +2, with one unpaired electron and 88% of the atoms' spin on two O, it has 5 O at 1.76 to 2.10 Å, where Mo had 4 O at 1.74 to 1.87 Å, and lies 0.6 Å off the site, and one O atom has moved 1.0 Å off its site, and two O have formed a bond of 1.36 Å.", "At a charge of 0, DD-RSH-CAM leaves a force of 1.8 eV/Å, net of any in the perfect cell, on an atom, so that state might gain up to some tenths of an eV by relaxing.", "At a charge of +1 at least one starting structure didn't settle, or rearranged the whole cell, and is left out. Where Nb has a partly filled d or f shell, its levels are less sure, since its structures and spins come from semilocal functionals, and a hybrid too can misplace such a shell.", "In the study in r²SCAN, the last hole at a charge of +2 is bound hardly more deeply, if at all, than one that traps itself in the perfect crystal, which gains 0.76 eV with its self-interaction avoided. So it may belong or pass to the host, and that charge may not be stable."]}, "run_times": {"this_property": ["Our DFT code, r²SCAN DFPT permittivity and Born charges with their ground state (42 atoms, 20 k-points, further k-points of its own for the field's response): 27 s on 16 vCPUs (AMD EPYC).", "Our DFT code, RPA@r²SCAN dielectric matrix at one q-point with its ground state (42 atoms, 2 k-points, 2,790 empty bands, 100 eV screening cutoff): 2.3 min on 16 vCPUs (AMD EPYC).", "Our DFT code, DD-RSH-CAM single point (42 atoms, 12 k-points): 2.8 min on 32 vCPUs (AMD EPYC).", "Our DFT code, DD-RSH-CAM's screened stand-in single point with band energies (42 atoms, 12 k-points, bands at 2 k-points): 5.1 min on 32 vCPUs (Intel Xeon).", "Our DFT code, r²SCAN single point (42 atoms, 20 k-points): 65 s on 4 vCPUs (Intel Xeon Platinum 8259CL).", "Our DFT code, HSE06 single point with band energies (42 atoms, 12 k-points, bands at 2 k-points): 2.4 min on 32 vCPUs (AMD EPYC).", "Our DFT code, r²SCAN single point with band energies (42 atoms, 36 k-points, bands at 4 k-points): 15 s on 16 vCPUs (AMD EPYC).", "Our DFT code, r²SCAN DFPT Γ-point phonons, permittivity and Born charges with their ground state (42 atoms, 20 k-points, further k-points of its own for the field's response): 2.8 min on 16 vCPUs (AMD EPYC).", "pydefect, finite-size charge corrections, 23 runs: 2 to 4 s each on 4 vCPUs, summing to 58 s.", "Its runs, timed or not, include those on the perfect crystal, and the semilocal search for the defect's structures."]}}